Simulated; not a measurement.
{"formula": "AgCd2InS4", "space_group": "I-42m", "property": "point defect", "of": {"defect": "Ag vacancy"}, "method": {"name": "HSE06 supercell at one k-point, with the atoms held where r²SCAN+rVV10 left them after a search in PBEsol, and corrected for its size", "program": "VASP 6.6.1, with our DFT code for the band gap and the permittivities, and pydefect 0.10.1 for the correction", "known_error": "This sort of defect wasn't checked systematically, but donors' levels deeper than 0.1 eV were 0.3 eV from measured ones on average, and anion vacancies' 0.5 eV."}, "notes": ["Charges from +1 to −1 were calculated, in a supercell of 48 atoms whose images lie 10.9 Å apart. There, at one mean-value k-point, away from Γ, VASP relaxed eight defect structures with PBEsol, and then, with r²SCAN+rVV10, the best at each charge that the defect held. A relaxation stops, often at its first step in the second functional, once it is predicted to gain under 4 meV more in the first or 8 meV in the second, and that gain is counted. One that runs out of steps may have up to 50 meV left. The size correction (after Kumagai and Oba) uses a static permittivity of 9.1 to 9.3 by axis.", "Only the nearest neighbours are listed, so longer bonds may be left out.", "The remaining notes are on the crystal's structure and ground state.", "r²SCAN+rVV10 puts Cu's and Ag's filled d levels too high, so such a compound's gap is typically 0.6 to 1.1 eV too narrow, and can close."], "caution": "Some of these results are doubtful; see the notes after them.", "structure": {"cell": {"a": 5.864, "c": 11.463}, "sites": [["Ag", "2a", 0, 0, 0], ["Cd", "4d", 0, 0.5, 0.25], ["In", "2b", 0, 0, 0.5], ["S", "8i", 0.2444, 0.2444, 0.377]], "relaxed_in": "r²SCAN+rVV10", "starting_structure": "a calculated one from the Alexandria database"}, "values": {"host_band_gap_eV": 1.76, "stable_charges": [1, -1], "further_charges_may_be_stable": true, "transition_levels": [{"charges": "+1/-1", "above_valence_band_eV": 0.17, "below_conduction_band_eV": 1.59}]}, "ground_state": {"method": "r²SCAN+rVV10", "program": "our DFT code", "energy_above_hull_meV_per_atom": 5, "magnetic_order": "none"}, "notes_on_the_results": {"notes": ["VASP then ran HSE06 on three of the defect's structures and on the perfect cell, with the atoms held. Those are the states that were stable in r²SCAN or might become so, and the hybrid hasn't tested any other charge. The valence-band top is the perfect cell's highest level, moved by r²SCAN's step from its k-point to the true top, and the gap of 1.8 eV is HSE06's by our DFT code.", "As the Fermi level rises through the gap, the defect's charge goes from +1 to −1. (+1/−1) lies 0.17 eV above the valence-band top and 1.59 eV below the conduction-band bottom. It takes more than one electron at once, but there the charge 0 lies 0.07 eV higher by a hydrogen-like estimate, so near that a negative U isn't shown.", "Counting from the valence-band top, the study from r²SCAN+rVV10's energies, in the same gap, has (0/−1) shallow, about 0.099 eV from the valence-band top by a hydrogen-like model.", "At a charge of −1, its 4 nearest S (at first 2.55 Å away) move about 0.15 Å inwards. At a charge of +1, one S atom nearby moves 1.0 Å, and then has 1 S at 2.10 Å, while one other S atom moves 1.0 Å towards the site.", "In HSE06 some of the charge is in a band at a charge of 0, so that state is left out.", "A charge of 0 came out stable in r²SCAN, and here its energy is only an estimate, so the level that skips it may be false."]}, "run_times": {"this_property": ["Our DFT code, r²SCAN single point, 2 runs (8 atoms): 9 s (75 k-points) and 10 s (200 k-points) on 4 vCPUs (AMD EPYC).", "Our DFT code, r²SCAN single point with band energies, 3 runs (8 atoms): from 7 s (75 k-points, bands at 3 k-points) to 15 s (75 k-points, bands at 49 k-points) on 4 vCPUs (AMD EPYC), summing to 32 s.", "Our DFT code, HSE06 single point (8 atoms, 75 k-points): 25 s on 16 vCPUs (AMD EPYC).", "Our DFT code, r²SCAN DFPT Γ-point phonons, permittivity and Born charges with their ground state (8 atoms, 147 k-points, 8×8×8 k-mesh for the density and further k-points of its own for the field's response): 71 s on 16 vCPUs (AMD EPYC).", "pydefect, finite-size charge corrections, 9 runs: 2 to 3 s each on 4 vCPUs, summing to 24 s.", "Its runs, timed or not, include those on the perfect crystal, and the semilocal search for the defect's structures."]}}